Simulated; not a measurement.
{"formula": "Rb2TiF5", "space_group": "Immm", "property": "relaxed structure and formation energy", "method": {"name": "r²SCAN+U (U = 1.4 eV on Ti)", "program": "dft", "known_error": "On oxides and halides with a U in our tests, it missed measured formation enthalpies by 0.03 eV per atom and volumes by 1% on average. Its competing phases and elements may have used any of our builds. Put on one zero, their energies agreed within 0.13 meV per atom in nine of ten, but about one magnetic run in fifty ended in another state."}, "notes": ["A learned potential took the relaxation's first steps, and DFT finished it. No distortion of lower symmetry was looked for, except any that an order of spins or orbitals brings, so the crystal may be unstable against one.", "The hull is built from a list of measured and predicted phases of these elements, in the same method. Most of those were relaxed by a learned potential and then loosely by DFT, which in a few left the potential's cell as it was.", "The energies of the metals with a U, and of O₂, F₂ and Cl₂, each have a shift that is fitted to measured formation enthalpies.", "In our tests on fluorides of Cr and Co, the method favoured the metal's higher valence by about 0.2 eV per metal atom, which bears on the energy above the hull.", "A label such as F1 counts that element's sites, in the structure's order.", "The formation energy is relative to bcc Rb, Ti's fitted energy and F₂'s fitted energy.", "Its gap is called direct or indirect in the zone of the magnetic cell, which is twice as large as the crystal's primitive cell and folds its bands.", "In our tests on five chlorides and bromides, the gap in r²SCAN with a U was up to 1.5 eV too narrow. We have tested no fluoride, whose gap may be several eV too narrow.", "r²SCAN+U can choose the wrong magnetic order, or give one to a crystal that really has none.", "A U can give moments to a compound with one d electron that really has none, as it does the metal SrVO₃, and VO₂, whose ions really pair."], "caution": "Some of these results are doubtful; see the notes after them.", "values": {"formation_energy_eV_per_atom": -3.403, "energy_above_hull_meV_per_atom": 5, "band_gap_eV": 2.06, "gap_is_direct": true, "least_direct_gap_eV": 2.06, "density_g_per_cm3": 3.47, "volume_Å3_per_atom": 18.78, "magnetic_order": "antiferromagnetic", "kind_of_order_is_decided_in_this_method": true, "net_moment_μB_per_formula_unit": 0.0, "dimensions_of_bonding": 3, "is_polar": false, "nearest_neighbours_Å": {"Ti–F": 1.96, "Rb–F": 2.77}, "neighbours": {"Rb": "6 F (4 at 2.77 and 2 at 2.81 Å) [distorted RbF₆ trigonal prism]", "Ti": "6 F (4 at 1.96 and 2 at 2.06 Å) [TiF₆ octahedron, angles 86 to 94°]", "F1": "2 Ti at 2.06 Å (180° apart)", "F2": "1 Ti at 1.96 Å and 3 Rb (2 at 2.77 and 1 at 2.81 Å)"}, "shortest_distances_of_other_pairs_Å": {"Rb–Ti": 3.9, "Rb–Rb": 3.94}, "lowest_mixture_of_other_formulas": [{"formula": "Rb3TiF6", "space_group": "C2/m", "share_of_atoms": 0.625, "formation_energy_eV_per_atom": -3.329, "structure_is_from": "Alexandria"}, {"formula": "RbTiF4", "space_group": "P4/nmm", "share_of_atoms": 0.375, "formation_energy_eV_per_atom": -3.541, "structure_is_by_analogy": true}], "energy_above_that_mixture_meV_per_atom": 5}, "structure": {"cell": {"a": 4.112, "b": 6.226, "c": 11.736}, "sites": [["Rb", "4i", 0, 0, 0.3324], ["Ti", "2a", 0, 0, 0], ["F", "2b", 0, 0.5, 0.5], ["F", "8l", 0, 0.2157, 0.1218]], "relaxed_in": "r²SCAN+U (U = 1.4 eV on Ti)", "before_relaxation": {"source": "a calculated one from the Alexandria database", "space_group": "C2/m", "cell": {"a": 13.348, "b": 4.084, "c": 6.399, "beta": 117.48}, "sites": [["Rb", "4i", 0.3299, 0, 0.3299], ["Ti", "2a", 0, 0, 0], ["F", "2b", 0, 0.5, 0], ["F", "4i", 0.1166, 0, 0.3347], ["F", "4i", 0.122, 0, 0.9061]]}}, "notes_on_the_results": {"notes": ["The crystal's relaxation began in space group C2/m with 8 atoms in the primitive cell, and ended within 0.03 Å of the higher symmetry of space group Immm.", "Through its 6 F, Ti shares corners with 2 Ti (Ti–F–Ti 180°). That count leaves out Rb.", "Another structure of this formula, one from OQMD in space group C2/m, is level with the crystal, and has nearly the same volume.", "Occupations of the d shells' natural orbitals, out of 1 for each spin, with U = 1.4 eV on Ti: Ti, majority 0.99, 0.20, 0.16, 0.10, 0.09 and minority 0.18, 0.15, 0.09, 0.08, 0.07.", "The electrons with a U may settle in several states, and this is the lowest that a search found in this cell."]}, "run_times": {"relaxation_and_ground_state": ["The learned potential PET-MAD, first guess at the structure, which DFT may not use (8 atoms): 13 s on 4 vCPUs (AMD EPYC).", "r²SCAN+U single point, 12 runs: from 8 s (8 atoms, 50 k-points, light settings) to 28 s (8 atoms, 60 k-points, spin-polarised) on 4 vCPUs (Intel Xeon), summing to 2.8 min.", "r²SCAN+U single point, 2 runs (16 atoms, spin-polarised, light settings): 3 s (32 k-points) and 11 s (36 k-points) on 16 vCPUs.", "r²SCAN+U search for the lowest filling of the orbitals, 2 runs (spin-polarised, light settings): 14 s (16 atoms, 8 k-points) and 88 s (8 atoms, 16 k-points) on 4 vCPUs (Intel Xeon).", "r²SCAN+U relaxation, 5 runs (spin-polarised): from 10 s (8 atoms, 288 k-points, 2 steps) to 56 s (16 atoms, 36 k-points, 12 steps) on 16 vCPUs, summing to 2.4 min.", "r²SCAN+U single point with band energies, 2 runs (16 atoms, 144 k-points, spin-polarised): 28 s (bands at 44 k-points) and 35 s (bands at 129 k-points) on 16 vCPUs (Intel Xeon).", "Together these used 77 vCPU-minutes."]}}